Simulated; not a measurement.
{"formula": "CuSeO3", "space_group": "P2_1/c", "property": "phonon spectrum", "method": {"name": "harmonic phonons by finite displacements in r²SCAN+rVV10", "program": "The DFT code for the forces and phonopy 4.13 for the interpolation, with our own scripts for the force constants and sums", "known_error": "In our tests of r²SCAN on magnetic insulators, mostly with a U, the highest optical frequency at Γ, without any longitudinal shift, was typically 1% from the measured one and at worst 35% (17 crystals), and the entropy, which lacks the spins' part, up to 22% too low (4)."}, "notes": ["The force constants are from frozen waves at 8 distinct wavevectors, on a superlattice that is at least 10 Å across.", "The LO–TO splitting is from Born charges and ε∞ found by perturbation theory with PBEsol+U, on the crystal as relaxed in PBEsol+U, with a U of 7 eV on Cu, so the longitudinal modes and the highest frequency are less sure than the rest.", "The optical frequencies at Γ are without the shift of the longitudinal modes.", "The sums over the modes are given whether or not the crystal survives to each temperature, and leave out anharmonicity, thermal expansion and the spins' part.", "An instability between the calculated wavevectors could be missed, as could a weak one to a uniform strain.", "The Debye temperature is that of a Debye spectrum with the same mean frequency, and can lie far from the usual one, which rests on the sound waves.", "The dispersion's lines are in the reciprocal axes of the conventional cell, and run from Γ up to the wave that doubles the primitive cell. A point with * is interpolated, which is least sure for the lowest branches, and can make a real mode imaginary. At ζ = 0 the longitudinal modes have their shift for that direction.", "Wavevectors q are in the reciprocal axes of the conventional cell.", "The remaining notes are on the crystal's structure and ground state.", "A crystal with this formula and space group has been made, but this one began from another, predicted structure, and needn't have the same arrangement of atoms.", "r²SCAN binds monovalent Cu in oxides too weakly against divalent Cu and the metal, by about 0.1 eV for each Cu atom in our test against measurement. So it makes Cu₂O unstable against CuO and Cu, though the real one is stable.", "Without a U, the gap in r²SCAN+rVV10 of a compound with moments on an open d shell can be several times too narrow.", "r²SCAN+rVV10 can choose the wrong magnetic order, or give one to a crystal that really has none."], "caution": "The crystal's structure or ground state is in some doubt; see the notes after the results.", "structure": {"cell": {"a": 5.333, "b": 8.785, "c": 7.47, "beta": 130.18}, "sites": [["Cu", "4e", 0.1134, 0.0174, 0.3609], ["Se", "4e", 0.3175, 0.7031, 0.611], ["O", "4e", 0.0547, 0.1388, 0.1251], ["O", "4e", 0.1971, 0.6096, 0.1124], ["O", "4e", 0.3648, 0.6321, 0.8443]], "relaxed_in": "r²SCAN+rVV10", "starting_structure": "a calculated one from the Alexandria database"}, "values": {"has_imaginary_modes": false, "highest_frequency_cm-1": 846, "optical_frequencies_at_gamma_cm-1": [85, 87, 115, 124, 126, 131, 135, 141, 141, 142, 143, 151, 160, 161, 169, 184, 186, 225, 225, 229, 237, 243, 249, 251, 278, 279, 288, 294, 296, 308, 319, 321, 346, 391, 394, 406, 412, 454, 475, 480, 499, 501, 520, 522, 540, 593, 604, 649, 702, 707, 708, 733, 738, 801, 801, 815, 839], "highest_longitudinal_frequency_at_gamma_cm-1": 846, "frequencies_at_zone_boundary_cm-1": {"q = (0, 1/2, 0)": [40, 40, 66, 66, 87, 87, 113, 113, 131, 131, 144, 144, 147, 147, 158, 158, 179, 179, 192, 192, 219, 219, 231, 231, 252, 252, 263, 263, 277, 277, 295, 295, 313, 313, 339, 339, 396, 396, 413, 413, 463, 463, 485, 485, 516, 516, 535, 535, 623, 623, 698, 698, 705, 705, 736, 736, 801, 801, 836, 836], "q = (1/2, 0, 0)": [52, 62, 88, 92, 97, 113, 119, 124, 128, 129, 135, 137, 138, 138, 157, 166, 173, 176, 183, 185, 205, 215, 223, 233, 249, 255, 256, 257, 284, 299, 301, 304, 320, 328, 330, 356, 391, 393, 408, 416, 452, 476, 478, 490, 514, 514, 532, 535, 596, 603, 657, 672, 690, 735, 736, 777, 804, 817, 817, 822], "q = (0, 0, 1/2)": [55, 55, 87, 87, 102, 102, 107, 107, 128, 128, 141, 141, 147, 147, 153, 153, 178, 178, 193, 193, 197, 197, 238, 238, 253, 253, 267, 267, 284, 284, 308, 308, 319, 319, 334, 334, 386, 386, 411, 411, 470, 470, 499, 499, 509, 509, 533, 533, 599, 599, 665, 665, 714, 714, 773, 773, 811, 811, 839, 839], "q = (1/2, 0, 1/2)": [61, 61, 88, 88, 102, 102, 106, 106, 128, 128, 138, 138, 139, 139, 156, 156, 167, 167, 184, 184, 197, 197, 237, 237, 250, 250, 265, 265, 279, 279, 293, 293, 324, 324, 341, 341, 387, 387, 408, 408, 469, 469, 501, 501, 511, 511, 542, 542, 599, 599, 672, 672, 716, 716, 741, 741, 810, 810, 821, 821], "q = (1/2, 1/2, 0)": [67, 67, 80, 80, 95, 95, 107, 107, 121, 121, 140, 140, 154, 154, 166, 166, 178, 178, 192, 192, 208, 208, 229, 229, 246, 246, 263, 263, 285, 285, 294, 294, 318, 318, 349, 349, 394, 394, 414, 414, 460, 460, 486, 486, 514, 514, 535, 535, 607, 607, 664, 664, 702, 702, 767, 767, 810, 810, 820, 820], "q = (0, 1/2, 1/2)": [73, 73, 76, 76, 90, 90, 110, 110, 118, 118, 131, 131, 155, 155, 164, 164, 180, 180, 192, 192, 211, 211, 229, 229, 252, 252, 259, 259, 294, 294, 304, 304, 315, 315, 333, 333, 385, 385, 411, 411, 478, 478, 482, 482, 522, 522, 527, 527, 609, 609, 662, 662, 715, 715, 771, 771, 811, 811, 837, 837], "q = (1/2, 1/2, 1/2)": [75, 75, 85, 85, 92, 92, 103, 103, 120, 120, 134, 134, 156, 156, 157, 157, 177, 177, 193, 193, 196, 196, 216, 216, 240, 240, 264, 264, 291, 291, 294, 294, 324, 324, 343, 343, 390, 390, 408, 408, 476, 476, 484, 484, 530, 530, 532, 532, 616, 616, 659, 659, 716, 716, 741, 741, 812, 812, 820, 820]}, "dispersion_cm-1": {"(ζ, 0, 0)": {"ζ = 0": [0, 0, 0, 85, 87, 115, 124, 126, 131, 135, 141, 142, 143, 149, 155, 160, 161, 169, 184, 186, 225, 229, 229, 237, 243, 250, 251, 279, 288, 289, 294, 296, 308, 321, 324, 346, 394, 394, 406, 412, 454, 480, 488, 499, 501, 520, 533, 540, 593, 606, 649, 702, 708, 716, 733, 738, 801, 815, 827, 839], "ζ = 1/4*": [29, 40, 63, 83, 98, 105, 119, 124, 129, 130, 134, 137, 141, 145, 155, 162, 162, 173, 180, 186, 222, 224, 226, 232, 245, 252, 254, 259, 286, 294, 297, 307, 318, 322, 328, 350, 393, 394, 409, 411, 453, 478, 482, 497, 507, 516, 535, 537, 596, 600, 654, 689, 690, 730, 733, 761, 808, 808, 826, 833], "ζ = 1/2": [52, 62, 88, 92, 97, 113, 119, 124, 128, 129, 135, 137, 138, 138, 157, 166, 173, 176, 183, 185, 205, 215, 223, 233, 249, 255, 256, 257, 284, 299, 301, 304, 320, 328, 330, 356, 391, 393, 408, 416, 452, 476, 478, 490, 514, 514, 532, 535, 596, 603, 657, 672, 690, 735, 736, 777, 804, 817, 817, 822]}, "(0, ζ, 0)": {"ζ = 0": [0, 0, 0, 85, 87, 115, 124, 127, 131, 135, 141, 141, 142, 145, 151, 160, 169, 174, 184, 186, 225, 225, 229, 238, 243, 249, 253, 278, 279, 288, 294, 300, 309, 319, 321, 346, 391, 405, 406, 412, 454, 475, 480, 499, 506, 522, 526, 540, 604, 649, 686, 702, 707, 708, 733, 739, 801, 801, 836, 839], "ζ = 1/4*": [21, 33, 38, 70, 95, 107, 112, 125, 129, 129, 140, 142, 147, 148, 153, 165, 173, 176, 185, 192, 218, 221, 233, 237, 245, 251, 261, 263, 280, 288, 290, 298, 309, 318, 329, 345, 392, 400, 410, 413, 456, 474, 478, 494, 510, 520, 529, 539, 609, 640, 691, 703, 704, 707, 734, 739, 801, 801, 836, 838], "ζ = 1/2": [40, 40, 66, 66, 87, 87, 113, 113, 131, 131, 144, 144, 147, 147, 158, 158, 179, 179, 192, 192, 219, 219, 231, 231, 252, 252, 263, 263, 277, 277, 295, 295, 313, 313, 339, 339, 396, 396, 413, 413, 463, 463, 485, 485, 516, 516, 535, 535, 623, 623, 698, 698, 705, 705, 736, 736, 801, 801, 836, 836]}, "(0, 0, ζ)": {"ζ = 0": [0, 0, 0, 85, 87, 115, 124, 126, 131, 135, 141, 142, 143, 144, 154, 160, 161, 169, 184, 186, 225, 226, 229, 237, 243, 250, 251, 279, 284, 288, 294, 296, 308, 321, 328, 346, 392, 394, 406, 412, 454, 480, 498, 499, 501, 520, 528, 540, 593, 604, 649, 702, 708, 733, 738, 772, 801, 815, 839, 846], "ζ = 1/4*": [31, 42, 66, 82, 93, 104, 118, 119, 125, 130, 138, 142, 146, 148, 156, 161, 165, 178, 181, 183, 213, 219, 234, 244, 246, 252, 257, 271, 280, 287, 303, 305, 311, 321, 328, 343, 388, 391, 410, 411, 459, 479, 488, 503, 510, 514, 529, 538, 594, 603, 653, 688, 706, 725, 758, 775, 803, 815, 838, 844], "ζ = 1/2": [55, 55, 87, 87, 102, 102, 107, 107, 128, 128, 141, 141, 147, 147, 153, 153, 178, 178, 193, 193, 197, 197, 238, 238, 253, 253, 267, 267, 284, 284, 308, 308, 319, 319, 334, 334, 386, 386, 411, 411, 470, 470, 499, 499, 509, 509, 533, 533, 599, 599, 665, 665, 714, 714, 773, 773, 811, 811, 839, 839]}}, "density_of_states": {"bin_width_cm-1": 50, "percent_of_modes": [1, 8, 13, 12, 9, 10, 8, 4, 3, 6, 7, 1, 3, 4, 4, 2, 7]}, "mean_frequency_cm-1": 355, "mean_frequency_by_element_cm-1": {"Cu": 203, "Se": 257, "O": 439}, "debye_temperature_of_the_mean_frequency_K": 682, "widest_gap_cm-1": 42, "branch_groups": [{"branches": 36, "range_cm-1": [0, 356], "kinetic_energy_percent": {"O": 43, "Cu": 30, "Se": 27}}, {"branches": 4, "range_cm-1": [385, 416], "kinetic_energy_percent": {"O": 84, "Cu": 14}}, {"branches": 8, "range_cm-1": [452, 551], "kinetic_energy_percent": {"O": 84}}, {"branches": 8, "range_cm-1": [593, 793], "kinetic_energy_percent": {"O": 87, "Se": 13}}, {"branches": 4, "range_cm-1": [800, 846], "kinetic_energy_percent": {"O": 89, "Se": 10}}], "zero_point_energy_meV_per_atom": 66.1, "vibrational_free_energy_meV_per_atom": {"50 K": 66, "100 K": 64, "200 K": 54, "298 K": 36, "600 K": -55, "1000 K": -231}, "vibrational_entropy_J_per_K_mol_atoms": {"50 K": 1.7, "100 K": 5.8, "200 K": 14.1, "298 K": 21.0, "600 K": 35.9, "1000 K": 48.0}, "isochoric_heat_capacity_J_per_K_mol_atoms": {"50 K": 3.5, "100 K": 8.7, "200 K": 15.4, "298 K": 19.1, "600 K": 23.0, "1000 K": 24.2}, "isochoric_specific_heat_at_298_K_J_per_g_K": 0.5, "mean_on_site_force_constant_N_per_m": {"Cu": 212, "Se": 500, "O": 229}, "rms_displacement_along_one_axis_at_298_K_Å": {"Cu": 0.095, "Se": 0.085, "O": 0.105}, "rms_displacement_along_one_axis_at_0_K_Å": {"Cu": 0.043, "Se": 0.038, "O": 0.06}, "rms_displacement_by_axis_at_298_K_Å": {"Cu": {"a": 0.097, "b": 0.092, "c": 0.085}, "Se": {"a": 0.086, "b": 0.081, "c": 0.079}, "O": {"a": 0.11, "b": 0.103, "c": 0.096}}}, "measured": ["Measured on CuSeO3 (orthorhombic, Pbca): heat capacity 97.8 J/(mol K) (298 K).", "Measured on CuSeO3 (orthorhombic, Pbca): standard entropy 103.5 J/(mol K) (298 K)."], "ground_state": {"method": "r²SCAN+rVV10", "program": "dft", "energy_above_hull_meV_per_atom": 18, "magnetic_order": "antiferromagnetic"}, "notes_on_the_results": {"notes": ["The zone's boundary is listed only where a wave doubles the cell. The softest mode there has 45% of its kinetic energy on Se, 31% on Cu and 25% on O.", "The forces are those of its calculated antiferromagnetic order at 0 K.", "The remaining notes are on the crystal's structure and ground state.", "The crystal's strongest bonds, judged by their lengths, formed layers before its relaxation, and now form a three-dimensional network.", "The crystal lies 18 meV per atom above another structure of this formula, one from the Materials Project in space group Pbca."]}, "run_times": {"this_property": ["r²SCAN+rVV10 single point, 139 runs (spin-polarised): from 23 s (20 atoms, 96 k-points) to 3.1 min (40 atoms, 48 k-points) on 16 vCPUs, summing to 1.9 h.", "PBEsol+U single point, 4 runs (20 atoms, spin-polarised): from 20 s (24 k-points, light settings) to 32 s (36 k-points) on 4 vCPUs (Intel Xeon), summing to 1.7 min.", "PBEsol+U single point (20 atoms, 150 k-points, spin-polarised): 20 s on 16 vCPUs (AMD EPYC).", "PBEsol+U search for the lowest filling of the orbitals, 2 runs (20 atoms, spin-polarised, light settings): 17 s (8 k-points) and 30 s (12 k-points) on 4 vCPUs (Intel Xeon).", "PBEsol+U relaxation (20 atoms, 36 k-points, spin-polarised, 8 steps): 19 s on 16 vCPUs (AMD EPYC).", "PBEsol+U single point with band energies, 3 runs (20 atoms, 150 k-points, spin-polarised): from 20 s (bands at 17 k-points) to 83 s (bands at 94 k-points) on 16 vCPUs, summing to 2.2 min.", "PBEsol+U DFPT permittivity and Born charges with their ground state (20 atoms, 60 k-points, further k-points of its own for the field's response, spin-polarised): 4.4 min on 16 vCPUs (Intel Xeon).", "phonopy, phonon spectrum and thermal properties from given force constants (20 atoms): 6 s on 4 vCPUs (AMD EPYC).", "phonopy, phonon density of states from given force constants (20 atoms): 4 s on 4 vCPUs (AMD EPYC).", "phonopy, phonon dispersion from given force constants (20 atoms): 3 s on 4 vCPUs (AMD EPYC).", "Together these used 33 vCPU-hours."]}}